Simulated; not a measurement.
{"formula": "CuAl", "space_group": "C2/m", "property": "lattice thermal conductivity", "of": {"temperature_K": 300}, "method": {"name": "the phonons' Boltzmann equation with three-phonon, four-phonon and isotope scattering but none by electrons, and wave-like tunnelling between branches, on forces from r²SCAN", "program": "The DFT code, phono3py 4.13 and FourPhonon 1.3, with our own scripts for the force constants", "known_error": "In our test on six metals, against the lattice's part in published calculations that have the electrons' scattering, three came within 15% and three were about 2 to 4 times too high, and four carbides and nitrides that we checked for their high values were 4 to 9 times too high."}, "notes": ["The conductivity is a mean over directions, for the perfect lattice as it is at 0 K, whether or not that survives to this temperature.", "The force constants were fitted to the forces in 142 randomly displaced supercells, without the long-range forces of Born charges, which need a gap.", "In r²SCAN the crystal has no gap, or one of under 0.1 eV. Heat that electrons carry, which is most of a good metal's, is left out, and so is their scattering of phonons. In our test, InAs, InSb and black phosphorus, whose calculated gaps are under 0.1 eV, came within 13% of their measured conductivities. Cu, TiC and θ-TaN came within 15% of the lattice's part in published calculations that have that scattering, but W was 4 times as high. Al was about 2 to 3.5 times as high as published even without it. TiN, HfN, TaC and NbC, which were checked for their high values, were 4 to 9 times as high as published lattice parts.", "The strongest bonds set the cubic forces' share, which says little of a loosely held atom.", "The carriers' medians are weighted by the heat that each mode carries, and that of the free path needn't be the product of the other two. These medians follow whichever modes still carry the heat, so more scattering can raise them.", "Branches are counted from the lowest at each wavevector.", "The phonons' mesh has 910 wavevectors, and a listed mode's share of the heat is that of all its equivalent wavevectors together. The modes nearest Γ also stand for the longer waves that the mesh misses, so their shares, and those of the lowest frequencies, depend on the mesh.", "Tunnelling between branches is in the conductivity, and is left out of the shares of the heat and of the medians. Tunnelling isn't calculated again for any figure in grains, with one isotope or without four-phonon scattering.", "The grains' walls are taken to scatter every phonon.", "The heat capacity and the diffusivity too are the vibrations' alone.", "The supercells' electrons are smeared by 0.2 eV, which weakens any anomaly that comes from the Fermi surface.", "Wavevectors q are in the reciprocal axes of the conventional cell."], "values": {"conductivity_W_per_m_K": 5.0, "conductivity_by_axis_W_per_m_K": {"a": 4.4, "b": 5.7, "c": 4.4}, "principal_conductivities_W_per_m_K": [4.1, 5.3, 5.7], "isotopically_pure_conductivity_W_per_m_K": 5.1, "conductivity_in_100_nm_grains_W_per_m_K": 3.2, "lattice_thermal_diffusivity_mm2_per_s": 1.8, "isochoric_heat_capacity_MJ_per_m3_K": 2.75, "heat_carriers": {"median_free_path_nm": 47, "median_speed_km_per_s": 3.4, "median_lifetime_ps": 12, "percent_of_heat_capacity_that_carries_half_the_heat": 0.41}, "frequency_below_which_heat_is_carried_cm-1": {"50%": 61, "90%": 142}, "percent_of_heat_by_frequency_cm-1": {"0 to 40": 19, "40 to 60": 28, "60 to 80": 18, "80 to 100": 16, "100 to 120": 5, "120 to 140": 4, "140 to 160": 3, "160 to 180": 2, "over 180": 5}, "percent_of_heat_by_branch": {"1": 24, "2": 27, "3": 33, "4": 3, "5": 1, "6": 1, "7 to 30": 11}, "modes_that_carry_the_most_heat": [{"branch": 3, "at": "q = (0, 1/13, 0)", "equivalent_wavevectors": 2, "frequency_cm-1": 41, "speed_km_per_s": 6.3, "lifetime_ps": 44, "percent_of_heat": 4.1}, {"branch": 3, "at": "q = (1/5, 0, 0)", "equivalent_wavevectors": 2, "frequency_cm-1": 44, "speed_km_per_s": 6.3, "lifetime_ps": 38, "percent_of_heat": 3.8}, {"branch": 3, "at": "q = (3/35, 1/13, −1/7)", "equivalent_wavevectors": 4, "frequency_cm-1": 61, "speed_km_per_s": 6.1, "lifetime_ps": 21, "percent_of_heat": 3.3}, {"branch": 3, "at": "q = (1/5, 1/13, 0)", "equivalent_wavevectors": 4, "frequency_cm-1": 60, "speed_km_per_s": 6.2, "lifetime_ps": 20, "percent_of_heat": 3.2}, {"branch": 3, "at": "q = (3/35, 0, −1/7)", "equivalent_wavevectors": 2, "frequency_cm-1": 46, "speed_km_per_s": 6.2, "lifetime_ps": 25, "percent_of_heat": 2.6}, {"branch": 3, "at": "q = (2/7, 1/13, −1/7)", "equivalent_wavevectors": 4, "frequency_cm-1": 63, "speed_km_per_s": 5.7, "lifetime_ps": 17, "percent_of_heat": 2.4}, {"branch": 1, "at": "q = (0, 1/13, 0)", "equivalent_wavevectors": 2, "frequency_cm-1": 22, "speed_km_per_s": 3.5, "lifetime_ps": 66, "percent_of_heat": 1.9}, {"branch": 3, "at": "q = (2/7, 0, −1/7)", "equivalent_wavevectors": 2, "frequency_cm-1": 49, "speed_km_per_s": 5.6, "lifetime_ps": 23, "percent_of_heat": 1.8}], "heat_capacity_weighted_anharmonic_linewidth_percent_of_frequency": 2.3, "cubic_forces_at_classical_thermal_displacements_percent_of_harmonic": 18, "four_phonon_percent_of_heat_carrying_phonons_scattering": 5, "tunnelling_percent_of_conductivity": 5}, "structure": {"cell": {"a": 11.989, "b": 4.064, "c": 6.859, "beta": 124.98}, "sites": [["Cu", "2a", 0, 0, 0], ["Cu", "4i", 0.1088, 0, 0.4455], ["Cu", "4i", 0.2579, 0, 0.2753], ["Al", "2d", 0, 0.5, 0.5], ["Al", "4i", 0.1557, 0, 0.8499], ["Al", "4i", 0.3773, 0, 0.7591]], "relaxed_in": "r²SCAN", "starting_structure": "a measured one from the Crystallography Open Database"}, "ground_state": {"method": "r²SCAN", "program": "dft", "energy_above_hull_meV_per_atom": 0, "magnetic_order": "none"}, "notes_on_the_results": {"notes": ["The direction of the lowest principal value lies 26° from c.", "The conductivity would be 6% higher without four-phonon scattering, and unchanged in the relaxation-time approximation.", "Our own correction for the longest sound waves, which phono3py's mesh samples poorly, gives 16% of the conductivity.", "A separate calculation of its harmonic spectrum, by frozen waves, found no imaginary mode at its own wavevectors."]}, "run_times": {"this_property": ["Drawing of randomly displaced supercells: 2 s on 4 vCPUs (AMD EPYC).", "r²SCAN single point, 146 runs: from 11 s (30 atoms, 36 k-points) to 61 s (50 atoms, 72 k-points) on 16 vCPUs, summing to 57 min.", "phono3py and FourPhonon, phonon Boltzmann transport with three-phonon scattering and randomly sampled four-phonon processes, after a fit of force constants to given forces (10 atoms, 910 three-phonon q-points): 5.5 min on 16 vCPUs (AMD EPYC).", "Together these used 17 vCPU-hours."]}}